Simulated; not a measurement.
{"material": "amorphous Y₆₃Sc₂₁Zr₉Hf₇ oxide", "nominal_atomic_percent": {"Hf": 2.71, "O": 61.24, "Sc": 8.14, "Y": 24.42, "Zr": 3.49}, "how_its_cells_were_made": "The learned potential PET-MAD-S 1.6 cooled 6 melts of about 98 atoms (starting temperature 3600 to 4500 K) at 91 to 890 K/ps, with its pressure corrected to DFT's, to 45% of their starting temperature, and then to 300 K in a few ps. VASP, in r²SCAN+rVV10 without spin, then relaxed each glass's atoms and volume at 0 K. Springs kept the hot anions from pairing. So fast a quench leaves more disorder than a real glass has, and the composition may really crystallise or unmix.", "cell": "Number 2 of 6. One cell's values scatter about the glass's.", "atoms_in_the_cell": {"Hf": 2, "O": 60, "Sc": 8, "Y": 24, "Zr": 4}, "structure": {"method": "A learned potential's quench, last relaxed in r²SCAN+rVV10 by our DFT code.", "cubic_cell_side_angstrom": 10.905, "positions_angstrom": {"Hf": [[7.53, 9.51, 2.05], [2.03, 9.52, 10.67]], "O": [[3.83, 7.83, 8.68], [9.58, 1.59, 4.85], [4.07, 5.83, 0.44], [0.57, 10.42, 9.34], [9.03, 8.35, 1.06], [9.3, 4.23, 7.27], [9.69, 10.34, 6.58], [6.31, 3.37, 2.97], [0.23, 8.6, 4.35], [2.74, 5.32, 5.59], [1.09, 7.63, 6.99], [9.28, 8.71, 8.99], [3.18, 8.24, 4.9], [7.11, 3.15, 5.88], [4.56, 5.83, 3.12], [5.98, 8.55, 3.12], [3.9, 3.02, 0.79], [0.78, 9.28, 1.35], [6.75, 5.75, 0.9], [7.34, 5.9, 4.29], [4.03, 5.01, 8.71], [5.1, 2.27, 9.3], [7.36, 2.83, 0.18], [6.55, 7.84, 8.87], [8.68, 7.19, 6.57], [3.84, 10.83, 3.39], [5.15, 0.44, 0.35], [6.35, 10.57, 8.69], [1.02, 7.86, 10.09], [1.67, 6.7, 2.95], [5.45, 5.68, 6.28], [9.47, 5.98, 2.52], [5.42, 1.66, 4.63], [2.24, 2.59, 9.21], [1.37, 5.23, 0.52], [10.36, 2.18, 0.56], [6.45, 8.46, 0.6], [8.02, 0.04, 0.37], [1.5, 10.4, 6.72], [0.99, 3.17, 2.78], [2.15, 0.59, 0.76], [7.24, 0.32, 6.03], [6.98, 0.49, 2.8], [9.82, 0.29, 2.37], [10.74, 5.71, 5.26], [6.87, 5.17, 8.84], [4.19, 0.1, 6.31], [3.99, 2.9, 6.45], [3.54, 8.6, 0.74], [1.25, 5.02, 8.48], [9.69, 5.51, 9.94], [1.25, 2.65, 6.16], [10.27, 2.23, 8.69], [1.16, 0.28, 3.78], [3.47, 2.99, 3.52], [8.85, 3.19, 3.02], [7.5, 2.02, 8.43], [3.29, 10.55, 9.3], [8.52, 9.26, 3.86], [5.69, 8.64, 6.25]], "Sc": [[2.66, 4.12, 7.24], [7.71, 4.88, 2.55], [7.44, 2.05, 4.23], [0.72, 1.35, 2.02], [8.69, 1.8, 1.53], [5.28, 6.46, 8.07], [0.06, 9.25, 7.7], [5.18, 7.06, 1.54]], "Y": [[10.44, 6.1, 7.72], [5.65, 1.6, 7.07], [1.14, 1.24, 7.95], [5.37, 4.29, 10.48], [7.95, 7.08, 10.34], [7.58, 5.2, 6.43], [0.54, 3.68, 10.18], [5.66, 10.34, 4.68], [2.28, 9.32, 3.05], [9.24, 7.2, 4.34], [0.13, 6.94, 1.3], [3.29, 9.2, 6.97], [2.56, 6.32, 9.8], [8.97, 1.65, 6.92], [7.62, 9.18, 7.33], [8.51, 3.75, 9.33], [2.79, 4.67, 2.18], [5.13, 9.22, 9.95], [9.9, 9.95, 10.79], [2.88, 1.39, 5.0], [10.72, 3.55, 4.49], [4.97, 3.97, 4.72], [5.25, 7.17, 4.7], [4.91, 1.65, 2.38]], "Zr": [[3.51, 1.49, 10.35], [1.57, 6.83, 5.03], [6.7, 1.09, 10.06], [10.18, 10.48, 4.38]]}}, "density": {"method": "The volume that VASP's r²SCAN+rVV10 gave after the learned potential's quench.", "known_error": "It was 4% from the measured density (root mean square) in 45 oxide glasses and dense films.", "g_per_cm3": 5.35}, "thermal_conductivity": {"method": "Calculated by the harmonic theory of Allen and Feldman, in r²SCAN+rVV10 without spin, by our plane-wave PAW DFT code. That relaxed the cell's atoms again at its volume, to 0.003 eV/Å, and found its force constants by perturbation theory, at 500 eV and Γ. They were interpolated to 4×4×4 wavevectors, with the long-ranged forces of the Born charges. A mode's diffusivity sums its couplings to the others by the heat flux, and we gave that sum's delta function a Gaussian's standard deviation of 1.1 meV, which is four spacings of the lower half of the modes. The modes have Bose–Einstein statistics, and the structure is frozen at every temperature. Anharmonicity, the long free paths of sound waves, any electrons' heat and a film's interfaces are left out.", "known_error": "It usually reads low, and it failed its check on films. For about 55 bulk oxide glasses at room temperature, it gave a median 0.8 of the measured value, and 0.65 to 1.1 for eight in ten. About a quarter of those were measured as diffusivities, which we multiplied by our own heat capacities. For 19 oxide and nitride films the median was 0.8 too, but that range was 0.5 to 1.6, and it predicted the changes between one laboratory's films no better than assuming none. In–Zn and In–Ga–Zn oxides read 0.45 to 0.75, and no oxide of Hf or Zr could be checked. Other temperatures are nearly unchecked, and the cold values can be much lower still, as Si₃N₄'s was at 100 K.", "at_300_k_w_per_m_k": 0.98, "along_x_y_and_z_at_300_k_w_per_m_k": [0.999, 1.01, 0.93], "by_temperature_w_per_m_k": {"100 K": 0.498, "150 K": 0.695, "200 K": 0.83, "250 K": 0.919, "300 K": 0.98, "400 K": 1.05, "500 K": 1.09, "600 K": 1.11}}, "dielectric_response": {"method": "Perturbation theory in r²SCAN+rVV10 by our DFT code, on a shifted 2×2×2 mesh, with the ions' part from the harmonic modes at Γ. One soft mode can dominate that part in a cell.", "known_error": "These weren't themselves checked against measurements. In 356 oxide cells both constants were a median 2% above those of a method in VASP, whose static constant erred by about 25% against measured oxides. That one was 1.6 to 1.8 times too high for five of nine films with much La or Zr, and only 0.4 to 0.6 of the four highest measured constants, those of Nb₂O₅, SrTa₂O₆, LaLuO₃ and a bismuth borate.", "electronic_dielectric_constant": 4.2, "static_dielectric_constant": 20.9, "mean_born_charges_e": {"Hf": 4.79, "O": -2.49, "Sc": 3.64, "Y": 3.78, "Zr": 5.0}}, "notes_on_the_results": {"remarks": ["3 of the 6 melts showed Bragg peaks at first, and ended amorphous only when cooled again, faster."]}, "run_times": ["r²SCAN+rVV10 relaxation, perturbation theory with a field and Allen–Feldman sums in our DFT code (98 atoms): 616 s on 16 vCPUs (AMD EPYC)."]}